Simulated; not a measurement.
{"formula": "Mg2HfIn3", "space_group": "Cmmm", "property": "relaxed structure and formation energy", "method": {"name": "r²SCAN", "program": "dft", "known_error": "On alloys and other crystals with few anions or none in our tests, it missed measured formation enthalpies by 0.05 eV per atom and volumes by 1.5% on average. Its competing phases and elements may have used any of our builds. Put on one zero, their energies agreed within 0.13 meV per atom in nine of ten, but about one magnetic run in fifty ended in another state."}, "notes": ["A learned potential took the relaxation's first steps, and DFT finished it. No distortion of lower symmetry was looked for, except any that an order of spins or orbitals brings, so the crystal may be unstable against one.", "The values with spin–orbit coupling rest on a further run, with no atom moved. All the others leave it out.", "The hull is built from a list of measured and predicted phases of these elements, in the same method. Most of those were relaxed by a learned potential and then loosely by DFT, which in a few left the potential's cell as it was.", "In our tests the cohesive energies of 22 transition metals missed by 0.4 eV per atom on average, and a compound carries its elements' errors in proportion.", "The states at the Fermi level are averaged over about 0.1 eV.", "A label such as In1 counts that element's sites, in the structure's order.", "The formation energy is relative to hcp Mg, hcp Hf and tetragonal In.", "Our list of phases has no other structure of this formula, so none was compared."], "structure": {"cell": {"a": 4.427, "b": 13.495, "c": 4.315}, "sites": [["Mg", "4i", 0, 0.333, 0], ["Hf", "2a", 0, 0, 0], ["In", "2c", 0.5, 0, 0.5], ["In", "4j", 0, 0.1662, 0.5]], "relaxed_in": "r²SCAN", "before_relaxation": {"source": "a calculated one from the Alexandria database", "space_group": "Cmmm", "cell": {"a": 4.447, "b": 13.565, "c": 4.362}, "sites": [["Mg", "4i", 0, 0.3339, 0], ["Hf", "2a", 0, 0, 0], ["In", "2c", 0.5, 0, 0.5], ["In", "4j", 0, 0.1662, 0.5]]}}, "values": {"formation_energy_eV_per_atom": -0.189, "energy_above_hull_meV_per_atom": 8, "cohesive_energy_eV_per_atom": 3.02, "band_gap_eV": 0.0, "states_at_fermi_level_per_eV_per_atom": 0.31, "unenhanced_sommerfeld_coefficient_mJ_per_K2_per_mol_of_atoms": 0.73, "density_g_per_cm3": 7.36, "volume_Å3_per_atom": 21.48, "magnetic_order": "none", "formation_energy_with_spin_orbit_eV_per_atom": -0.193, "band_gap_with_spin_orbit_eV": 0.0, "states_at_fermi_level_with_spin_orbit_per_eV_per_atom": 0.3, "dimensions_of_bonding": 3, "is_polar": false, "nearest_neighbours_Å": {"Hf–In": 3.09, "Mg–In": 3.09}, "neighbours": {"Mg": "8 In (4 at 3.09 and 4 at 3.12 Å), 2 Mg at 3.15 Å and 2 Hf at 3.16 Å [cuboctahedron]", "Hf": "8 In (4 at 3.09 and 4 at 3.11 Å) and 4 Mg at 3.16 Å [cuboctahedron]", "In1": "4 Hf at 3.09 Å, 4 Mg at 3.12 Å and 4 In at 3.15 Å [cuboctahedron]", "In2": "6 Mg (4 at 3.09 and 2 at 3.12 Å), 2 Hf at 3.11 Å and 4 In (2 at 3.15 and 2 at 3.16 Å) [cuboctahedron]"}, "lowest_mixture_of_other_formulas": [{"formula": "Mg2In", "space_group": "P-62m", "share_of_atoms": 0.45, "formation_energy_eV_per_atom": -0.13, "structure_is_from": "the Materials Project"}, {"formula": "Hf2In5", "space_group": "P4/mbm", "share_of_atoms": 0.35, "formation_energy_eV_per_atom": -0.251, "structure_is_from": "the Materials Project"}, {"formula": "MgHf2In3", "space_group": "Cmmm", "share_of_atoms": 0.2, "formation_energy_eV_per_atom": -0.254, "structure_is_by_analogy": true}], "energy_above_that_mixture_meV_per_atom": 8}, "notes_on_the_results": {"notes": ["The relaxed crystal is itself among the listed phases, one from Alexandria.", "No lower state came from starting with parallel or opposed spins."]}, "run_times": {"relaxation_and_ground_state": ["The learned potential PET-MAD, first guess at the structure, which DFT may not use (6 atoms): 11 s on 4 vCPUs (Intel Xeon).", "r²SCAN single point, 9 runs: from 3 s (6 atoms, 288 k-points, light settings) to 21 s (6 atoms, 240 k-points, spin-polarised, light settings) on 4 vCPUs, summing to 1.8 min.", "r²SCAN single point, 2 runs (12 atoms, spin-polarised, light settings): 5 s (144 k-points) and 7 s (120 k-points) on 16 vCPUs.", "r²SCAN relaxation (6 atoms, 288 k-points, 5 steps): 8 s on 4 vCPUs (AMD EPYC 9R45).", "r²SCAN relaxation (6 atoms, 672 k-points, 4 steps): 8 s on 16 vCPUs (AMD EPYC).", "r²SCAN single point with band energies (6 atoms, 324 k-points, bands at 286 k-points): 21 s on 4 vCPUs (Intel Xeon Platinum 8488C).", "r²SCAN single point with density of states (6 atoms, 189 k-points, 1,512-point k-mesh for the density of states): 14 s on 4 vCPUs (Intel Xeon 6975P-C).", "r²SCAN+SOC single point with density of states (6 atoms, 189 k-points, 1,512-point k-mesh for the density of states): 15 s on 16 vCPUs (AMD EPYC).", "Together these used 20 vCPU-minutes."]}}